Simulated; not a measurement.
{"formula": "RbBr", "space_group": "Fm-3m", "property": "sound speeds, the Debye temperature, and rough estimates of the thermal conductivity", "method": {"name": "Christoffel's equation for sound, starting from the crystal as relaxed in revTPSS", "program": "VASP 6.6.1", "run_in": "revTPSS", "by_quantity": ["Debye temperature, longitudinal speed of sound, transverse speed of sound: revTPSS, from the elastic constants"], "in_general": "The elastic constants, from strained cells in the ground state's own method, give the speeds and the Debye temperature. Cahill's model gives the conductivity of a glass, and Slack's formula a rough one for the crystal, with no scattering calculated and the anharmonicity guessed from Poisson's ratio. In our test on 51 measured crystals, with r²SCAN's elastic constants, Slack's was typically off by a factor of 2.6, either way. The ground state's own program gives the stresses. Our own scripts fit the elastic constants to them, and apply the published formulas."}, "values": {"longitudinal_sound_speed_of_a_polycrystal_in_km/s": 2.5, "shear_sound_speed_of_a_polycrystal_in_km/s": 1.4, "Debye_mean_of_the_sound_speeds_in_km/s": 1.51, "highest_sound_speed_in_any_direction_in_km/s": 2.9, "lowest_sound_speed_in_any_direction_in_km/s": 1.13, "acoustic_impedance_of_a_polycrystal_in_MRayl": 8.0, "Debye_temperature_from_the_elastic_constants_in_K": 129, "least_lattice_thermal_conductivity_at_300_K_by_Cahill's_model_in_W/(m_K)": 0.24, "lattice_thermal_conductivity_at_300_K_by_Slack's_formula_in_W/(m_K)": 1.6}, "structure": {"cell": {"a": 6.999}, "sites": [["Rb", "4a", 0, 0, 0], ["Br", "4b", 0.5, 0.5, 0.5]], "relaxed_in": "revTPSS", "starting_structure": "a measured one from the Crystallography Open Database"}, "notes_on_the_results": {"notes": ["Sound, from the elastic constants by VASP's revTPSS: in a polycrystal 2.50 km/s lengthwise and 1.40 in shear, from a bulk modulus of 11.6 GPa, a shear modulus of 6.3 GPa and a density of 3.20 g/cm³. Its acoustic impedance is 8.0 MRayl.", "The three waves' speeds in km/s are 2.90, 1.13 and 1.13 along a. Over all directions they range from 1.13 to 2.90.", "Debye temperature: 129 K, from a mean speed of 1.51 km/s, which is over the single crystal's directions and weights the slowest waves most.", "Cahill's model gives 0.24 W/(m K) at 300 K for the conductivity that its lattice would have as a glass, which is roughly the least that it could have.", "Slack's formula gives 1.6 W/(m K) at 300 K, for 2 atoms in the primitive cell and a Grüneisen parameter of 1.61, which is only guessed from Poisson's ratio, 0.27. No scattering of phonons was calculated."]}, "run_times": {"this_calculation": ["The learned potential PET-OMat, finite-difference Hessian to precondition DFT's relaxation, 2 runs (2 atoms): 1 s each on 4 vCPUs (AMD EPYC).", "VASP, revTPSS relaxation in a fixed cell for the elastic constants, 2 runs (2 atoms, 6×6×6 k-mesh, 1 step): 37 to 38 s each on 4 vCPUs (Intel Xeon).", "Together these used 5.1 vCPU-minutes."]}}